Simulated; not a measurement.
{"formula": "Au6GaGe2", "space_group": "C2/m", "property": "electric field gradients and quadrupole couplings", "method": {"name": "r²SCAN", "program": "dft", "known_error": "These runs use's own PAW data, which differ from the ground state's."}, "notes": ["The gradients are for atoms at rest. Vzz is the tensor's principal value of largest size. A coupling is the size of eQVzz/h, for the isotope's tabulated quadrupole moment Q (Stone, IAEA, INDC(NDS)-0833, 2021). A site's number counts its element's sites in the structure's order.", "Spin–orbit coupling is left out, which can move the gradients at and beside Au. In our tests it moved some heavy elements' by next to nothing, and Bi's in Bi₂Se₃ by over half."], "caution": "Some of these results are doubtful; see the notes after them.", "structure": {"cell": {"a": 13.783, "b": 3.879, "c": 7.414, "beta": 116.41}, "sites": [["Au", "4i", 0.1689, 0, 0.9265], ["Au", "4i", 0.3196, 0, 0.3447], ["Au", "4i", 0.4962, 0, 0.2442], ["Ga", "2a", 0, 0, 0], ["Ge", "4i", 0.1459, 0, 0.3958]], "relaxed_in": "r²SCAN", "starting_structure": "a calculated one from the Alexandria database"}, "values": {"sites": {"Au1": {"Vzz_1e21_V_per_m2": 12.1, "asymmetry": 0.05, "Vzz_axis": "at 33° to its shortest bond (to Ga)", "isotope": "197Au", "quadrupole_coupling_size_MHz": 160, "highest_NQR_line_MHz": 80.2}, "Au2": {"Vzz_1e21_V_per_m2": -10.3, "asymmetry": 0.96, "Vzz_axis": "at 45° to its shortest bond (to Ge)", "isotope": "197Au", "quadrupole_coupling_size_MHz": 136, "highest_NQR_line_MHz": 77.7}, "Au3": {"Vzz_1e21_V_per_m2": -12.3, "asymmetry": 0.98, "isotope": "197Au", "quadrupole_coupling_size_MHz": 163, "highest_NQR_line_MHz": 93.7}, "Ga": {"Vzz_1e21_V_per_m2": -4.58, "asymmetry": 0.11, "isotope": "69Ga", "quadrupole_coupling_size_MHz": 19.0, "highest_NQR_line_MHz": 9.5}, "Ge": {"Vzz_1e21_V_per_m2": -1.14, "asymmetry": 0.26, "isotope": "73Ge", "quadrupole_coupling_size_MHz": 5.43, "highest_NQR_line_MHz": 0.899}}}, "ground_state": {"method": "r²SCAN", "program": "dft", "energy_above_hull_meV_per_atom": 104, "magnetic_order": "none"}, "notes_on_the_results": {"notes": ["By Löwdin's projections in the DFT code, Au1's d orbitals hold 9.71 electrons, and dxy + dx²−y² − (dxz + dyz)/2 − dz² is +0.01, with z along the axis of Vzz; Au2's d orbitals hold 9.63 electrons, and dxy + dx²−y² − (dxz + dyz)/2 − dz² is +0.03, with z along the axis of Vzz; Au3's d orbitals hold 9.63 electrons, and dxy + dx²−y² − (dxz + dyz)/2 − dz² is 0.00, with z along the axis of Vzz. These counts move charge from anions to cations, so they compare only between sites with like neighbours, and to about 0.03 electron. A positive imbalance makes Vzz more positive, but uneven p orbitals, which aren't counted, often outweigh it.", "The gradient at Au1, Au2 and Au3 is less sure than the known error says. Those of linear gold(I) were 11 to 38% too small, and those of square-planar gold(III) up to 1.9 mm/s off, most of all where the measured one is near zero.", "At Ga and Ge, a coarser mesh of k-points may change the gradient by up to a quarter, or by 0.04 × 10²¹ V/m² where it is small.", "Where the asymmetry is near 1, Vzz's sign and axis say little."]}, "run_times": {"this_property": ["r²SCAN single point with electric field gradients (9 atoms, 2,673 k-points): 83 s on 16 vCPUs (Intel Xeon).", "r²SCAN single point with electric field gradients on a coarser k-mesh as a check (9 atoms, 1,152 k-points): 2.5 min on 4 vCPUs (Intel Xeon).", "r²SCAN single point (9 atoms, 560 k-points): 26 s on 16 vCPUs (Intel Xeon).", "Together these used 39 vCPU-minutes."]}}